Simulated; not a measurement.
{"formula": "NaYSi2O6", "space_group": "C2/c", "property": "effective masses", "method": {"name": "r²SCAN without spin–orbit coupling or phonons, as the bare bands' conductivity masses, averaged over each edge's carriers at 300 K", "program": "The DFT code and BoltzTraP2 26.3.1", "known_error": "We have no test on bands as narrow as its holes', whose masses depend strongly on the functional, and whose real carriers often hop as small polarons, while in our tests the electrons' masses of 12 semiconductors were 8% off HSE06's."}, "notes": ["A carrier's mass is the harmonic mean over directions.", "The distance to the next band is the least at one k-point, among the states within 0.1 eV of the edge.", "Values are capped at 50 mₑ. A heavier mass is only rough, and the interpolation's noise can make it far too light.", "The remaining notes are on the crystal's structure and ground state.", "The gap in r²SCAN is typically 20 to 30% too narrow, by our tests."], "values": {"electron_mass_mₑ": 0.5, "electron_masses_by_direction_mₑ": {"at 16° from [10−1]": 0.49, "at 24° from [101]": 0.5, "along b": 0.51}, "electron_density_of_states_mass_mₑ": 0.49, "effective_density_of_conduction_states_at_300_K_per_cm3": 8.6e+18, "conduction_bottom_at": "Γ", "distance_to_the_next_conduction_band_eV": 0.42, "hole_mass_mₑ": 5.5, "hole_masses_by_direction_mₑ": {"along b": 1.9, "at 12° from the normal to the ab plane": "over 50", "at 12° from a": "over 50"}, "hole_density_of_states_mass_mₑ": 11, "effective_density_of_valence_states_at_300_K_per_cm3": 8.9e+20, "valence_top_at": "Γ", "distance_to_the_next_valence_band_eV": 0.0}, "structure": {"cell": {"a": 8.194, "b": 10.422, "c": 17.525, "beta": 100.31}, "sites": [["Na", "4e", 0, 0.1216, 0.25], ["Na", "8f", 0.182, 0.1897, 0.0836], ["Y", "4e", 0, 0.6078, 0.25], ["Y", "8f", 0.1908, 0.4507, 0.5713], ["Si", "8f", 0.0092, 0.172, 0.5998], ["Si", "8f", 0.1319, 0.3279, 0.3979], ["Si", "8f", 0.2336, 0.1191, 0.7436], ["O", "8f", 0.0017, 0.3228, 0.8785], ["O", "8f", 0.0235, 0.4011, 0.4517], ["O", "8f", 0.0608, 0.0886, 0.6807], ["O", "8f", 0.0913, 0.1794, 0.3833], ["O", "8f", 0.1255, 0.4037, 0.3146], ["O", "8f", 0.1551, 0.1176, 0.9527], ["O", "8f", 0.1727, 0.1577, 0.5556], ["O", "8f", 0.2159, 0.4964, 0.1969], ["O", "8f", 0.2286, 0.2603, 0.7779]], "relaxed_in": "r²SCAN", "starting_structure": "a calculated one from the Materials Project"}, "ground_state": {"method": "r²SCAN", "program": "dft", "energy_above_hull_meV_per_atom": 3, "magnetic_order": "none"}, "notes_on_the_results": {"notes": ["Holes, whose edge lies at Γ: 1.94 mₑ along b, 58 at 12° from the normal to the ab plane and 78 at 12° from a, with a harmonic mean of 5.51. Their density-of-states mass, with all bands and valleys, is 10.8 mₑ. At the edge's own wavevector, the next band lies 0.02 eV lower. Among the states within 0.1 eV of the edge, that vertical distance falls to zero."]}, "run_times": {"this_property": ["r²SCAN single point with band energies, 6 runs (60 atoms, 18 k-points): from 18 s (bands at 27 k-points) to 2.8 min (bands at 320 k-points) on 16 vCPUs, summing to 9.4 min.", "BoltzTraP2, band interpolation and Boltzmann transport (60 atoms, 14 bands, 413 irreducible k-points): 21 s on 4 vCPUs (AMD EPYC).", "Together these used 2.5 vCPU-hours."]}}